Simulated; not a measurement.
{"formula": "Mg3P2", "space_group": "P4_2/nmc", "property": "lattice thermal conductivity", "of": {"temperature_K": 600}, "method": {"name": "the phonons' Boltzmann equation with three-phonon, four-phonon and isotope scattering, and wave-like tunnelling between branches, on forces from r²SCAN", "program": "The DFT code, phono3py 4.13 and FourPhonon 1.3, with our own scripts for the force constants", "known_error": "In our test of r²SCAN near 300 K on 44 crystals that are bonded in three dimensions, it lay typically 13% above single crystals' measured values and 50% above polycrystals', and one in ten was off by a factor of 2."}, "notes": ["The conductivity is a mean over directions, for the perfect lattice as it is at 0 K, whether or not that survives to this temperature.", "The force constants were fitted to the forces in 36 randomly displaced supercells, with Born charges found by perturbation theory with r²SCAN.", "The strongest bonds set the cubic forces' share, which says little of a loosely held atom.", "The carriers' medians are weighted by the heat that each mode carries, and that of the free path needn't be the product of the other two. These medians follow whichever modes still carry the heat, so more scattering can raise them.", "Branches are counted from the lowest at each wavevector.", "The phonons' mesh has 125 wavevectors, and a listed mode's share of the heat is that of all its equivalent wavevectors together. The modes nearest Γ also stand for the longer waves that the mesh misses, so their shares, and those of the lowest frequencies, depend on the mesh.", "Tunnelling between branches is in the conductivity, and is left out of the shares of the heat and of the medians.", "An element's sites are numbered in the order in which the structure lists them.", "Wavevectors q are in the reciprocal axes of the conventional cell.", "The remaining notes are on the crystal's structure and ground state.", "The gap in r²SCAN is typically 20 to 30% too narrow, by our tests."], "caution": "The crystal's structure or ground state is in some doubt; see the notes after the results.", "values": {"conductivity_W_per_m_K": 2.6, "conductivity_by_axis_W_per_m_K": {"a": 2.6, "b": 2.6, "c": 2.5}, "isotopically_pure_conductivity_W_per_m_K": 2.6, "conductivity_in_100_nm_grains_W_per_m_K": 2.1, "conductivity_by_axis_within_one_100_nm_grain_W_per_m_K": {"a": 2.1, "b": 2.1, "c": 1.9}, "frequency_below_which_heat_is_carried_in_100_nm_grains_cm-1": {"50%": 69, "90%": 181}, "percent_of_heat_by_the_lowest_three_branches_in_100_nm_grains": 64, "lattice_thermal_diffusivity_mm2_per_s": 1.4, "isochoric_heat_capacity_MJ_per_m3_K": 1.84, "heat_carriers": {"median_free_path_nm": 27, "median_speed_km_per_s": 3.4, "median_lifetime_ps": 6.2, "percent_of_heat_capacity_that_carries_half_the_heat": 0.58}, "frequency_below_which_heat_is_carried_cm-1": {"50%": 65, "90%": 139}, "percent_of_heat_by_frequency_cm-1": {"0 to 50": 36, "50 to 75": 34, "75 to 100": 12, "100 to 125": 6, "125 to 150": 3, "150 to 175": 1, "175 to 200": 1, "200 to 225": 1, "225 to 250": 2, "over 250": 4}, "percent_of_heat_by_branch": {"1": 25, "2": 20, "3": 27, "4": 5, "5": 3, "6": 1, "7 to 120": 19}, "modes_that_carry_the_most_heat": [{"branch": 3, "at": "q = (1/5, 0, 1/5)", "equivalent_wavevectors": 8, "frequency_cm-1": 69, "speed_km_per_s": 6.9, "lifetime_ps": 6.3, "percent_of_heat": 7.5}, {"branch": 3, "at": "q = (1/5, 0, 0)", "equivalent_wavevectors": 4, "frequency_cm-1": 55, "speed_km_per_s": 6.7, "lifetime_ps": 7.5, "percent_of_heat": 5.3}, {"branch": 1, "at": "q = (1/5, 0, 0)", "equivalent_wavevectors": 4, "frequency_cm-1": 25, "speed_km_per_s": 3.2, "lifetime_ps": 31, "percent_of_heat": 5.1}, {"branch": 3, "at": "q = (0, 0, 1/5)", "equivalent_wavevectors": 2, "frequency_cm-1": 36, "speed_km_per_s": 6.5, "lifetime_ps": 24, "percent_of_heat": 4.9}, {"branch": 1, "at": "q = (1/5, 0, 1/5)", "equivalent_wavevectors": 8, "frequency_cm-1": 33, "speed_km_per_s": 3.2, "lifetime_ps": 17, "percent_of_heat": 4.3}, {"branch": 2, "at": "q = (1/5, 0, 1/5)", "equivalent_wavevectors": 8, "frequency_cm-1": 33, "speed_km_per_s": 3.4, "lifetime_ps": 13, "percent_of_heat": 3.7}, {"branch": 1, "at": "q = (1/5, 1/5, 1/5)", "equivalent_wavevectors": 8, "frequency_cm-1": 44, "speed_km_per_s": 3.8, "lifetime_ps": 10, "percent_of_heat": 3.3}, {"branch": 2, "at": "q = (1/5, 0, 0)", "equivalent_wavevectors": 4, "frequency_cm-1": 34, "speed_km_per_s": 4.3, "lifetime_ps": 10, "percent_of_heat": 3.0}], "heat_capacity_weighted_anharmonic_linewidth_percent_of_frequency": 3.8, "cubic_forces_at_classical_thermal_displacements_percent_of_harmonic": 27, "four_phonon_percent_of_heat_carrying_phonons_scattering": 9, "tunnelling_percent_of_conductivity": 23}, "structure": {"origin_choice": 2, "cell": {"a": 8.485, "c": 12.095}, "sites": [["Mg", "8g", 0.25, 0.03, 0.1214], ["Mg", "8g", 0.25, 0.507, 0.3814], ["Mg", "8g", 0.25, 0.5255, 0.8582], ["P", "4c", 0.75, 0.25, 0.5026], ["P", "4d", 0.25, 0.25, 0.4794], ["P", "8f", 0.0078, 0.9922, 0.25]], "relaxed_in": "r²SCAN", "starting_structure": "a guess, made by putting other elements into another crystal's structure, and relaxing or resizing it with learned potentials"}, "ground_state": {"method": "r²SCAN", "program": "dft", "energy_above_hull_meV_per_atom": 24, "magnetic_order": "none"}, "notes_on_the_results": {"notes": ["The conductivity would be 8% higher without four-phonon scattering, and unchanged in the relaxation-time approximation.", "Our own correction for the longest sound waves, which phono3py's mesh samples poorly, gives 14% of the conductivity.", "The grains' walls are taken to scatter every phonon. The conductivity in grains includes 0.59 W/(m K) of tunnelling, which was calculated again with the walls' scattering added to the modes' widths. The values by axis within one grain include tunnelling.", "Tunnelling isn't calculated again for the mean values without four-phonon scattering and with one isotope of each element, but is held at 0.59 W/(m K).", "By the fitted force constants, the lowest optical mode at Γ is 83 cm⁻¹, moving the atoms mostly perpendicular to c, with 54% of its kinetic energy on Mg (23% on Mg2 and 15% on Mg1) and 46% on P (23% on P3 and 14% on P1); and the lowest mode of the waves that double the cell, at Z, is 48 cm⁻¹, moving the atoms mostly perpendicular to c, with 57% of its kinetic energy on Mg (20% on Mg3 and 19% on Mg1) and 43% on P (21% on P3 and 11% on P2). A mode can be low because its atoms are heavy, so these shares needn't show which atom is held most loosely.", "A separate calculation of its harmonic spectrum, by frozen waves, found no imaginary mode at its own wavevectors.", "The remaining notes are on the crystal's structure and ground state.", "The crystal lies 24 meV per atom above another structure of this formula, a measured one (COD 1011360) in space group Ia-3."]}, "run_times": {"this_property": ["Drawing of randomly displaced supercells: 4 s on 4 vCPUs (Intel Xeon).", "r²SCAN single point, 40 runs: from 26 s (120 atoms, 4 k-points) to 2.1 min (200 atoms, 2×2×2 k-mesh) on 16 vCPUs, summing to 32 min.", "r²SCAN DFPT permittivity and Born charges with their ground state (40 atoms, 36 k-points, further k-points of its own for the field's response): 70 s on 16 vCPUs (Intel Xeon).", "phono3py and FourPhonon, phonon Boltzmann transport with three-phonon scattering and randomly sampled four-phonon processes, after a fit of force constants to given forces (40 atoms, 125 three-phonon q-points): 5.0 min on 16 vCPUs (AMD EPYC).", "Together these used 10 vCPU-hours."]}}